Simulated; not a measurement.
{"formula": "BaMoO4", "space_group": "Pnma", "property": "lattice thermal conductivity", "of": {"temperature_K": 300}, "method": {"name": "harmonic phonons by finite displacements in r²SCAN", "program": "Our DFT code for the forces and phonopy 4.13 for the interpolation, with our own scripts for the force constants and sums", "known_error": "In our tests of r²SCAN, 11 of 136 crystals with a measured structure had an imaginary mode, and in 7 crystals whose lowest mode was at 20i to 73i cm⁻¹, VASP's lay within 9 cm⁻¹ of it."}, "notes": ["The remaining notes are on the crystal's structure and ground state.", "In a wide-gap oxide of Ti, V, Nb, Ta, Mo or W, the gap in r²SCAN is typically 0 to 15% below the measured edge of absorption, by our tests."], "caution": "Some of these results are doubtful; see the notes after them.", "structure": {"cell": {"a": 9.087, "b": 5.952, "c": 7.575}, "sites": [["Ba", "4c", 0.1812, 0.25, 0.1612], ["Mo", "4c", 0.0551, 0.25, 0.6866], ["O", "4c", 0.1896, 0.25, 0.5201], ["O", "4c", 0.3752, 0.25, 0.9008], ["O", "8d", 0.0764, 0.0057, 0.8179]], "relaxed_in": "r²SCAN", "starting_structure": "a guess, made by putting other elements into another crystal's structure, and relaxing or resizing it with learned potentials"}, "values": {"conductivity_W_per_m_K": null}, "ground_state": {"method": "r²SCAN", "program": "our DFT code", "energy_above_hull_meV_per_atom": 41, "magnetic_order": "none"}, "notes_on_the_results": {"notes": ["No conductivity was calculated, since the Boltzmann equation needs every phonon to be real.", "There are imaginary modes at 7 of the 8 wavevectors that were calculated. The lowest calculated mode is 58i cm⁻¹ at Γ. It has 74% of its kinetic energy on O and 19% on Ba. O moves furthest. So the crystal would distort at 0 K, unless zero-point motion prevents it. Heat can make such a structure stable, which harmonic phonons can't show.", "The remaining notes are on the crystal's structure and ground state.", "The crystal lies 41 meV per atom above another structure of this formula, a measured one (COD 2300459) in space group I4_1/a."]}, "run_times": {"this_property": ["Our DFT code, r²SCAN single point (24 atoms, 32 k-points): 22 s on 4 vCPUs (AMD EPYC).", "Our DFT code, r²SCAN single point, 93 runs: from 6 s (24 atoms, 32 k-points) to 83 s (48 atoms, 16 k-points) on 16 vCPUs (AMD EPYC), summing to 25 min.", "Our DFT code, r²SCAN DFPT permittivity and Born charges with their ground state (24 atoms, 24 k-points, further k-points of its own for the field's response): 17 s on 16 vCPUs (AMD EPYC).", "phonopy, phonon spectrum and thermal properties from given force constants (24 atoms): 4 s on 4 vCPUs (AMD EPYC).", "phonopy, phonon density of states from given force constants (24 atoms): 3 s on 4 vCPUs (AMD EPYC).", "Together these used 6.8 vCPU-hours."]}}